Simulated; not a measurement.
{"formula": "CsGaSe3", "space_group": "P2_1/c", "property": "point defect", "of": {"defect": "F on Se's site", "site": ["Se", "4e", 0.5025, 0.6702, 0.6908]}, "method": {"name": "HSE06 supercell at one k-point, with the atoms held where r²SCAN+rVV10 left them after a search in PBEsol, and corrected for its size", "program": "VASP 6.6.1, with our DFT code for the band gap and the permittivities, and pydefect 0.10.1 for the correction"}, "notes": ["Charges from +1 to −1 were calculated, in a supercell of 60 atoms whose images lie 11.4 Å apart. There, at one mean-value k-point, away from Γ, VASP relaxed 14 defect structures with PBEsol, and then, with r²SCAN+rVV10, the best at each charge that the defect held. A relaxation stops, often at its first step in the second functional, once it is predicted to gain under 4 meV more in the first or 8 meV in the second, and that gain is counted. One that runs out of steps may have up to 50 meV left. The size correction (after Kumagai and Oba) uses a static permittivity of 6.8 to 10.6 by axis. Of three sites it is on the one that is lowest at a charge of +1, by 0.28 and 1.15 eV in PBEsol. Its other charges were started only there, and on another site its levels may differ.", "Only the nearest neighbours are listed, so longer bonds may be left out.", "The remaining notes are on the crystal's structure and ground state.", "The gap in r²SCAN+rVV10 is typically 20 to 30% too narrow, by our tests."], "caution": "Some of these results are doubtful; see the notes after them.", "values": {"host_band_gap_eV": 2.73, "stable_charges": [1, -1], "transition_levels": [{"charges": "+1/-1", "above_valence_band_eV": 1.31, "below_conduction_band_eV": 1.42}]}, "structure": {"cell": {"a": 7.633, "b": 12.934, "c": 6.677, "beta": 105.87}, "sites": [["Cs", "4e", 0.2432, 0.0803, 0.2081], ["Ga", "4e", 0.321, 0.7268, 0.3588], ["Se", "4e", 0.0508, 0.6757, 0.8632], ["Se", "4e", 0.2112, 0.5747, 0.153], ["Se", "4e", 0.5025, 0.6702, 0.6908]], "relaxed_in": "r²SCAN+rVV10", "starting_structure": "a measured one from the Crystallography Open Database"}, "ground_state": {"method": "r²SCAN+rVV10", "program": "our DFT code", "energy_above_hull_meV_per_atom": 5, "magnetic_order": "none"}, "notes_on_the_results": {"notes": ["VASP then ran HSE06 on three of the defect's structures and on the perfect cell, with the atoms held. Those are the states that were stable in r²SCAN or might become so, and the hybrid hasn't tested any other charge. The valence-band top is the perfect cell's highest level, moved by r²SCAN's step from its k-point to the true top, and the gap of 2.7 eV is HSE06's by our DFT code.", "As the Fermi level rises through the gap, the defect's charge goes from +1 to −1. (+1/−1) lies 1.31 eV above the valence-band top and 1.42 eV below the conduction-band bottom. It takes more than one electron at once (negative U), and there the charge 0 lies 0.14 eV higher.", "Counting from the valence-band top, the study from r²SCAN+rVV10's energies, in the same gap, has (+1/−1) at 1.22 eV.", "At a charge of +1, it has 2 Ga at 1.96 to 2.01 Å, where Se had 2 Ga at 2.40 Å, and lies 1.0 Å off the site. At a charge of −1, it has 1 Ga at 1.84 Å, where Se had 2 Ga at 2.40 Å (of which 1 Ga is now 2.87 Å away), and lies 1.0 Å off the site, and one Se atom has moved 1.6 Å towards the defect's site.", "HSE06 often makes so wide a gap too narrow, by a few tenths of an eV or, in the widest, by over 2 eV, so levels may lie further from one edge or both than is given, and one just inside the true gap may be missed."], "on_the_method": {"known_error": "Twenty donors' levels were 0.13 eV from measured ones on average, but the eight deeper than 0.1 eV were 0.3 off and the worst 1.2."}}, "run_times": {"this_property": ["Our DFT code, r²SCAN single point (20 atoms, 20 k-points): 20 s on 4 vCPUs (AMD EPYC).", "Our DFT code, r²SCAN single point (20 atoms, 60 k-points): 9 s on 16 vCPUs (AMD EPYC).", "Our DFT code, r²SCAN single point with band energies, 4 runs (20 atoms): from 15 s (20 k-points, bands at 27 k-points) to 37 s (40 k-points, bands at 4 k-points) on 16 vCPUs, summing to 91 s.", "Our DFT code, HSE06 single point with band energies (20 atoms, 18 k-points, bands at 3 k-points): 3.3 min on 32 vCPUs (Intel Xeon).", "Our DFT code, r²SCAN DFPT Γ-point phonons, permittivity and Born charges with their ground state (20 atoms, 32 k-points, further k-points of its own for the field's response): 3.2 min on 16 vCPUs (Intel Xeon).", "pydefect, finite-size charge corrections, 15 runs: 2 to 3 s each on 4 vCPUs, summing to 32 s.", "Its runs, timed or not, include those on the perfect crystal, and the semilocal search for the defect's structures."]}}